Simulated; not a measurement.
{"reaction": "[Co(H₂O)₆]³⁺ + C₂H₈N₂ ⇌ [Co(C₂H₈N₂)(H₂O)₄]³⁺ + 2 H₂O", "what": "Binding of C₂H₈N₂, to give Co(III) with 1 × ethylenediamine, at a net charge of +3", "ligand": {"name": "ethylenediamine", "as_a_neutral_molecule": "C₂H₈N₂", "SMILES_without_its_movable_protons,_and_with_its_donors_numbered": "[NH2:1]CC[NH2:2]"}, "about": "An equilibrium in water at 25 °C and infinite dilution, of the sort that decides what wet etches, cleans and polishes dissolve and keep in solution. A complex here has one central atom, and is given in its lowest form found, with whatever number of bound waters that has. Ions and ligands are crossed to fill series, so many of these species would really precipitate, polymerise or react further, or form too slowly to be seen, and none of that is considered.", "series": ["Binding of C₂H₈N₂, to give M(III) with 1 × ethylenediamine, at a net charge of +3", "Binding of L, with a charge of 0, to give Co(III) with 1 × L, at a net charge of +3", "Binding of C₂H₈N₂, to give Co(III) with n × ethylenediamine, at a net charge of +3"], "method": {"solvent": "There are two models of the water, both inside a continuum. The fuller one gives each solute 12 explicit outer waters, beyond any that are bound to its centre. The other has no outer waters. The continuum has no hydrogen bonds, and hydrates small or highly charged ions too weakly, so without outer waters a reaction that neutralises charge is often too favourable by many powers of ten.", "structures": "The learned potential OrbMol-v2, with a cheap continuum and corrections from DFT, searched the number of bound waters, the donors, the protons' places, the shape and the conformation. The lowest forms were then relaxed in B3LYP-D4 by PySCF, in C-PCM water with SMD's radii, with def2-SVP on H to F, def2-TZVP on heavier atoms (less the main groups' f functions), and diffuse functions on N, chalcogens and halogens. They were ranked by their free energy in ωB97M-V, the main method, less 8 kJ/mol for each bound water, which is our estimate of its gain from outer waters. The lowest was given outer waters, as were any close second and any likely form with one or two more bound waters, which may last only among outer ones. The lowest of those was then taken, by that method and the potential's vibrations, or by DFT's own where those were in doubt. It's used in every method. The model with no outer waters uses the form from which that cluster was begun, which needn't be its own lowest. Except under its clusters, a species is described below as it is with no outer waters.", "outer_waters": "The learned potential searched about 250 arrangements of the outer waters on that form, and B3LYP-D4 relaxed the whole of the likeliest cluster in which the solute keeps its protons and ligands. Its vibrations are from one-sided differences of DFT's forces, less the potential's estimate of their anharmonic error. A solute X has the chemical potential of X(H₂O)₁₂, less that of (H₂O)₁₂ at a twelfth of the liquid's concentration. One minimum so stands for the liquid's many arrangements. Bound waters may come off as it relaxes, which leaves more than 12 outer ones, and those further ones are subtracted at water's own chemical potential. The solute's conformation isn't searched again among the waters, so it may keep an inner hydrogen bond that they would really open. A free ligand, or an ion with only water's ligands, usually has the mean of two or three independent searches. Any CCSD(T) value with outer waters is ωB97M-V's, plus what CCSD(T) changes in the reaction without them, in which each proton is for this counted as H₃O⁺ less H₂O. There is none if a species has another form among the waters.", "free_energies": "All methods share the terms for nuclear motion: a rigid rotor with B3LYP-D4's unscaled harmonic vibrations, from differences of its forces, with Grimme's free-rotor entropy for modes under about 100 cm⁻¹. Small imaginary wavenumbers, which waters' nearly free turns often give, count as real. The terms include the spin's multiplicity and the symmetry number, which for a complex and its clusters is that of its donors on the nearest ideal polyhedron, halved if it's chiral and its ligand isn't. A linear complex has the whole molecule's, if that is larger. Other forms, conformers and orbital degeneracy aren't counted. Solutes are at 1 mol/L, and water is the pure liquid.", "stand_ins": "So it searched again, with a closed-shell element standing in for the centre, for the forms of [Co(C₂H₈N₂)(H₂O)₄]³⁺. DFT relaxed both results with the real element, and the second was taken if it was clearly lower or a new form.", "energies": "Final energies are single points by PySCF, in the def2-TZVPD basis with density fitting, in SMD's continuum of water at 25 °C, with SMD18's radii for Br and I and at least 2 Å for each metal. Elements past Kr have def2's scalar-relativistic core potentials, and there is no other relativity, no spin–orbit coupling and no counterpoise correction. The second continuum is C-PCM, with 1.2 times the van der Waals radii (1.32 Å for H, and at least 2.4 Å for metals) and no surface tensions. The values in a vacuum are on the same structures. There most ions with two or more negative charges don't bind their last electrons, which only the basis holds in. CCSD(T) is a composite estimate of its basis limit in a vacuum, with ωB97M-V's solvation energy added: Hartree–Fock in quadruple zeta, MP2's correlation extrapolated from triple and quadruple zeta (both by PySCF), and Psi4's DLPNO-CCSD(T) less its local MP2 in triple zeta, with its normal cut-offs, but for a tight one on pairs and looser ones on triples. The bases are jun-cc-pV(n+d)Z for H, B to F and Al to Cl, cc-pwCVnZ for the d block, and aug-cc-pwCVnZ less its highest diffuse shell for the heavier p block, with core potentials from Cu on. The d block's outer cores and the heavier p block's d shells are correlated, and other cores are frozen. On 14 small reactions of ours, the local approximation was 0.014 eV (0.6% of their mean size) from canonical CCSD(T) on average, and at most 0.04 eV (3%), and bound every complex a little too weakly.", "water": "With outer waters, a water molecule's chemical potential is the step from (H₂O)₁₂ to (H₂O)₁₃, by the means of about 16 searches of each. Without them, it's that of one molecule in the continuum, at 55.34 mol/L.", "properties": "Charges, spins and Wiberg's bond orders are of ωB97M-V's orbitals in SMD, in intrinsic atomic orbitals that are built on the free atoms' Hartree–Fock orbitals. The frontier levels are that calculation's too, where the lowest empty one is often a diffuse state, and the dipole is about the centre of mass.", "tests": "Of 464 species that were searched again with twice the starts, 13 came out over 14 kJ/mol lower with outer waters, which is 2.5 powers of ten in a constant, and 13 as much higher. The largest fall was 25 kJ/mol. Of 925 searches of outer waters on ions that had several, 1 ended over 25 kJ/mol above their middle one, or the lower of two. Such a stray is left out, but wouldn't be noticed in a complex with a ligand, which nearly always has only one. In 189 reactions with no outer waters, ωB97M-V/def2-QZVPPD was 2.9 kJ/mol from the main method on average (4.2% of their free energies' mean size). In 189 reactions with no outer waters, ωB97M-V by Psi4 was 0.9 kJ/mol from the main method on average (1.3% of their free energies' mean size).", "runs": "The runs below include those on rival forms, whose warnings needn't apply to the forms that are used."}, "doubts": ["Some of these results are doubtful; see the notes after them."], "results": [{"model": "with 12 outer waters", "equation": "[Co(H₂O)₆]³⁺ + C₂H₈N₂ ⇌ [Co(C₂H₈N₂)(H₂O)₄]³⁺ + 2 H₂O", "known_error": "Against 553 binding constants that were measured, or follow from measured constants, ωB97M-V's values with 12 outer waters were 2.5 powers of ten off on average (50% of their mean size), with a mean error of +1.8. The other methods' average misses were: PBE0-D3(BJ) 3.3, r²SCAN-D4 2.9, CCSD(T) 2.5 (on 131). Between like-charged cases that differ only in the ion or the ligand, the 2741 changes were off by 67% of their measured mean size, and 92% of the 1754 of a power of ten or more had the right sign. Within one oxidation state, the 2708 changes were off by 67% of their measured mean size, and 92% of the 1736 of a power of ten or more had the right sign. The check of ωB97M-V, whose marks were 2 powers of ten, 50% and 85%, was missed. For the 172 with a ligand that we class, like this one, as binding by two donors, the mean error was +2.3, with a standard deviation of 1.8. For the 2 with this ion, the mean error was +4.0. For the 21 with this ligand, the mean error was +2.8, with a standard deviation of 1.6. Too few have this case's charges to give an error for those.", "scatter": "Independent searches of one solute's outer waters scatter by about 6 kJ/mol, which here is a standard deviation of about 1.3 in the value.", "log₁₀ K of binding": {"ωB97M-V": 21.7, "PBE0-D3(BJ)": 23.4, "r²SCAN-D4": 21.8, "CCSD(T)": 25.3}, "agreement": "The 4 methods agree in sign, and span 3.6, or 17% of ωB97M-V's value. They share the structures and the model of the water, whose errors aren't in that spread."}, {"model": "with no outer waters", "equation": "[Co(H₂O)₆]³⁺ + C₂H₈N₂ ⇌ [Co(C₂H₈N₂)(H₂O)₄]³⁺ + 2 H₂O", "known_error": "Against 553 binding constants that were measured, or follow from measured constants, ωB97M-V's values with no outer waters were 9.3 powers of ten off on average (185% of their mean size), with a mean error of +9.3. The other methods' average misses were: PBE0-D3(BJ) 10.0, r²SCAN-D4 10.1, LC-ωPBE-D3(BJ) 10.4, CCSD(T) 9.1 (on 188). Between like-charged cases that differ only in the ion or the ligand, the 2741 changes were off by 121% of their measured mean size, and 93% of the 1754 of a power of ten or more had the right sign. Within one oxidation state, the 2708 changes were off by 120% of their measured mean size, and 93% of the 1736 of a power of ten or more had the right sign. The check of ωB97M-V, whose marks were 2 powers of ten, 50% and 85%, was missed. For the 172 with a ligand that we class, like this one, as binding by two donors, the mean error was +9.8, with a standard deviation of 4.6. For the 2 with this ion, the mean error was +27.5. For the 21 with this ligand, the mean error was +5.5, with a standard deviation of 1.2. Too few have this case's charges to give an error for those.", "log₁₀ K of binding": {"ωB97M-V": 28.6, "PBE0-D3(BJ)": 30.4, "r²SCAN-D4": 29.3, "LC-ωPBE-D3(BJ)": 32.6, "CCSD(T)": 32.2}, "agreement": "The 5 methods agree in sign, and span 4.0, or 14% of ωB97M-V's value. They share the structures and the model of the water, whose errors aren't in that spread.", "in_another_continuum": {"ωB97M-V in C-PCM": 34.6}}], "free_energy's_parts_kJ_per_mol": {"ωB97M-V energy in a vacuum": -290.9, "ωB97M-V SMD solvation": 134.8, "B3LYP-D4 nuclear motion, with spin and symmetry": -7.2, "total with no outer waters": -163.3, "ωB97M-V change to the model with outer waters": 39.3, "total with 12 outer waters": -124.0}, "species": [{"species": "[Co(H₂O)₆]³⁺", "spin": "singlet", "spins_tried": ["singlet", "quintet"], "coordination_number": 6, "shape": "octahedral", "bonds_to_the_centre": [{"donor": "H₂O", "B3LYP-D4_lengths_Å": [1.91, 1.91, 1.911, 1.911, 1.911, 1.911], "ωB97M-V_bond_orders": [0.37, 0.37, 0.37, 0.37, 0.37, 0.36]}], "ωB97M-V_charges_e": {"Co": 1.54, "H₂O, on average": 0.24}, "most_positive_proton": {"on": "O", "ωB97M-V_charge_e": 0.46, "B3LYP-D4_bond_length_Å": 0.976}, "ωB97M-V_levels_eV": {"highest filled": -13.419, "lowest empty": -1.628}, "ωB97M-V_dipole_D": 0.04, "ωB97M-V_SMD_solvation_energy_kJ_per_mol": -2060.3, "CCSD_T1_diagnostic": 0.0243, "B3LYP-D4_zero_point_energy_kJ_per_mol": 414.8, "B3LYP-D4_symmetric_stretch_of_the_bonds_to_the_centre_cm⁻¹": 479, "symmetry_number": 24, "searched": {"relaxations by the learned potential": 660, "constitutions ranked by DFT": 13, "forms that DFT began to relax": 17}, "other_forms": [{"form": "[Co(H₂O)₆]³⁺", "spin": "quintet", "shape": "octahedral", "donors": {"H₂O": 6}, "free_energy_above_it_with_no_outer_waters_kJ_per_mol": {"ωB97M-V": 48.0, "PBE0-D3(BJ)": 7.3, "r²SCAN-D4": 40.2, "LC-ωPBE-D3(BJ)": 44.9}}], "its_clusters_with_outer_waters": [{"hydrogen_bonds_given_to_the_outer_waters": 12, "hydrogen_bonds_taken_from_them": 1, "ωB97M-V_charge_on_them_e": 1.0, "B3LYP-D4_bonds_to_the_centre_Å": {"H₂O": [1.903, 1.908, 1.917, 1.922, 1.932, 1.935]}, "ωB97M-V_chemical_potential_less_that_with_no_outer_waters_kJ_per_mol": -106.9}, {"hydrogen_bonds_given_to_the_outer_waters": 12, "hydrogen_bonds_taken_from_them": 2, "ωB97M-V_charge_on_them_e": 1.0, "B3LYP-D4_bonds_to_the_centre_Å": {"H₂O": [1.906, 1.911, 1.916, 1.928, 1.935, 1.939]}, "ωB97M-V_chemical_potential_less_that_with_no_outer_waters_kJ_per_mol": -105.2}, {"hydrogen_bonds_given_to_the_outer_waters": 12, "hydrogen_bonds_taken_from_them": 0, "ωB97M-V_charge_on_them_e": 1.06, "B3LYP-D4_bonds_to_the_centre_Å": {"H₂O": [1.906, 1.91, 1.916, 1.918, 1.925, 1.927]}, "ωB97M-V_chemical_potential_less_that_with_no_outer_waters_kJ_per_mol": -120.7}]}, {"species": "C₂H₈N₂", "spin": "singlet", "most_positive_proton": {"on": "N", "ωB97M-V_charge_e": 0.289, "B3LYP-D4_bond_length_Å": 1.022}, "ωB97M-V_most_negative_donor's_charge_e": -0.72, "ωB97M-V_levels_eV": {"highest filled": -8.885, "lowest empty": 1.43}, "ωB97M-V_dipole_D": 0.48, "ωB97M-V_SMD_solvation_energy_kJ_per_mol": -39.3, "CCSD_T1_diagnostic": 0.0093, "B3LYP-D4_zero_point_energy_kJ_per_mol": 288.7, "symmetry_number": 2, "searched": {"relaxations by the learned potential": 132, "constitutions ranked by DFT": 1, "forms that DFT began to relax": 5}, "its_clusters_with_outer_waters": [{"hydrogen_bonds_given_to_the_outer_waters": 0, "hydrogen_bonds_taken_from_them": 2, "ωB97M-V_charge_on_them_e": -0.24, "ωB97M-V_chemical_potential_less_that_with_no_outer_waters_kJ_per_mol": 13.5}, {"hydrogen_bonds_given_to_the_outer_waters": 1, "hydrogen_bonds_taken_from_them": 2, "ωB97M-V_charge_on_them_e": -0.2, "ωB97M-V_chemical_potential_less_that_with_no_outer_waters_kJ_per_mol": 15.6}, {"hydrogen_bonds_given_to_the_outer_waters": 1, "hydrogen_bonds_taken_from_them": 2, "ωB97M-V_charge_on_them_e": -0.24, "ωB97M-V_chemical_potential_less_that_with_no_outer_waters_kJ_per_mol": 13.2}]}, {"species": "[Co(C₂H₈N₂)(H₂O)₄]³⁺", "spin": "singlet", "spins_tried": ["singlet", "quintet"], "coordination_number": 6, "shape": "octahedral", "opposite_each_other": ["H₂O and H₂O", "H₂O and amine N of C₂H₈N₂", "H₂O and amine N of C₂H₈N₂"], "bonds_to_the_centre": [{"donor": "amine N of C₂H₈N₂", "B3LYP-D4_lengths_Å": [1.927, 1.927], "ωB97M-V_bond_orders": [0.52, 0.52]}, {"donor": "H₂O", "B3LYP-D4_lengths_Å": [1.93, 1.931, 1.964, 1.966], "ωB97M-V_bond_orders": [0.34, 0.34, 0.27, 0.27]}], "ωB97M-V_charges_e": {"Co": 1.41, "C₂H₈N₂": 0.76, "H₂O, on average": 0.21}, "most_positive_proton": {"on": "O", "ωB97M-V_charge_e": 0.456, "B3LYP-D4_bond_length_Å": 0.975}, "ωB97M-V_levels_eV": {"highest filled": -12.278, "lowest empty": -0.971}, "ωB97M-V_dipole_D": 2.85, "ωB97M-V_SMD_solvation_energy_kJ_per_mol": -1903.2, "CCSD_T1_diagnostic": 0.0267, "B3LYP-D4_zero_point_energy_kJ_per_mol": 587.9, "symmetry_number": 2, "searched": {"relaxations by the learned potential": 528, "constitutions ranked by DFT": 28, "forms that DFT began to relax": 27}, "other_forms": [{"form": "[Co(C₂H₈N₂)(H₂O)₄]³⁺", "spin": "singlet", "shape": "octahedral", "donors": {"amine N of C₂H₈N₂": 2, "H₂O": 4}, "free_energy_above_it_with_no_outer_waters_kJ_per_mol": {"ωB97M-V": 1.0, "PBE0-D3(BJ)": 1.4, "r²SCAN-D4": 1.7, "LC-ωPBE-D3(BJ)": 1.3}}, {"form": "[Co(C₂H₉N₂)(OH)(H₂O)₄]³⁺", "spin": "singlet", "shape": "octahedral", "donors": {"amine N of C₂H₉N₂": 1, "OH": 1, "H₂O": 4}, "the_ligands'_movable_protons_are_on": {"amine N": 1}, "free_energy_above_it_with_no_outer_waters_kJ_per_mol": {"ωB97M-V": 38.4, "PBE0-D3(BJ)": 35.9, "r²SCAN-D4": 29.9, "LC-ωPBE-D3(BJ)": 44.7}}, {"form": "[Co(C₂H₈N₂)(H₂O)₅]³⁺", "spin": "quintet", "shape": "octahedral", "donors": {"amine N of C₂H₈N₂": 1, "H₂O": 5}, "free_energy_above_it_with_no_outer_waters_kJ_per_mol": {"ωB97M-V": 48.8, "PBE0-D3(BJ)": 29.8, "r²SCAN-D4": 98.1, "LC-ωPBE-D3(BJ)": 58.7}}], "B3LYP-D4_harmonic_wavenumbers_cm⁻¹": "30 112 141 165 183 196 216 228 253 271 284 299 309 329 360 410 427 472 480 491 550 580 590 614 654 683 758 789 810 829 893 905 918 950 1007 1013 1070 1113 1151 1204 1271 1314 1322 1378 1423 1455 1464 1571 1582 1606 1618 1636 1642 3087 3093 3149 3161 3443 3447 3510 3517 3688 3693 3703 3714 3757 3757 3774 3785", "B3LYP-D4_atoms_Å": "Co 0.000 0.000 0.000; N -1.783 0.722 0.108; C -2.101 1.459 -1.146; C -1.500 0.654 -2.279; N -0.094 0.356 -1.891; H -1.872 1.330 0.930; H -2.439 -0.055 0.250; H -1.641 2.453 -1.079; H -3.189 1.574 -1.252; H -1.524 1.198 -3.233; H -2.025 -0.304 -2.403; H 0.512 1.163 -2.081; H 0.280 -0.435 -2.428; O 1.798 -0.776 -0.172; O 0.104 -0.373 1.925; O -0.656 -1.802 -0.215; O 0.722 1.769 0.277; H 2.432 -0.321 -0.756; H -1.413 -1.984 -0.802; H 0.385 2.247 1.058; H -0.537 -1.040 2.229; H 2.243 -0.866 0.690; H 0.063 -2.391 -0.512; H 0.006 0.391 2.521; H 1.692 1.767 0.372", "its_clusters_with_outer_waters": [{"hydrogen_bonds_given_to_the_outer_waters": 9, "hydrogen_bonds_taken_from_them": 2, "ωB97M-V_charge_on_them_e": 0.71, "B3LYP-D4_bonds_to_the_centre_Å": {"amine N of C₂H₈N₂": [1.936, 1.942], "H₂O": [1.919, 1.939, 1.949, 1.971]}, "ωB97M-V_chemical_potential_less_that_with_no_outer_waters_kJ_per_mol": -75.6}], "the_first_cluster's_B3LYP-D4_atoms_Å": "Co 0.000 0.000 0.000; N -1.792 0.570 -0.461; C -1.869 0.881 -1.910; C -1.010 -0.147 -2.617; N 0.296 -0.171 -1.912; H -2.051 1.382 0.108; H -2.442 -0.184 -0.217; H -1.468 1.893 -2.060; H -2.911 0.858 -2.256; H -0.868 0.098 -3.679; H -1.455 -1.147 -2.542; H 0.878 0.605 -2.238; H 0.816 -1.036 -2.133; O 1.828 -0.481 0.474; O -0.453 0.175 1.910; O -0.595 -1.824 -0.022; O 0.544 1.860 -0.060; H 2.494 -0.558 -0.266; H -1.247 -2.094 0.683; H 0.694 2.205 0.857; H -0.245 -0.628 2.465; H 1.947 -1.286 1.064; H 0.125 -2.525 -0.048; H 0.020 0.944 2.330; H 1.421 1.986 -0.540; O 3.349 1.118 2.280; H 2.875 0.632 1.573; H 3.666 0.404 2.874; O -3.252 -0.062 2.434; H -3.512 0.110 3.352; H -2.318 0.228 2.371; O 1.263 -3.691 -0.141; H 0.894 -4.603 -0.042; H 1.792 -3.500 0.662; O 2.004 -2.522 -2.480; H 2.091 -3.128 -3.230; H 1.793 -3.076 -1.689; O 0.196 -6.202 0.026; H -0.756 -6.198 -0.161; H 0.268 -6.607 0.905; O -0.142 -2.062 3.364; H -0.280 -1.991 4.320; H -0.960 -2.468 2.992; O 0.971 2.312 2.564; H 1.907 1.997 2.674; H 0.824 3.051 3.172; O 2.784 2.111 -1.434; H 3.164 1.208 -1.522; H 3.466 2.636 -0.989; O 3.582 -0.569 -1.528; H 4.477 -0.852 -1.288; H 3.168 -1.326 -2.016; O -2.346 -2.555 1.863; H -2.860 -1.740 2.094; H -2.988 -3.259 1.686; O 2.252 -2.489 2.133; H 2.976 -2.137 2.698; H 1.434 -2.437 2.681; O 4.176 -1.195 3.688; H 4.040 -1.258 4.648; H 5.107 -1.435 3.553"}], "notes_on_the_results": {"doubts": ["C₂H₈N₂: In a cluster with outer waters: It has an imaginary wavenumber of 102i cm⁻¹, which was counted as real, so it may not be a minimum."]}, "run_times": ["a search by a learned potential (OrbMol-v2, with a cheap continuum), with single points by B3LYP-D4 in C-PCM water in PySCF, 5 runs (3 to 22 atoms): 18 to 264 s each on 8 vCPUs (AMD EPYC, Intel Xeon).", "relaxation of the likeliest forms by B3LYP-D4 in C-PCM water, in PySCF, 5 runs (19 to 28 atoms): 275 to 1,758 s each on 8 vCPUs (AMD EPYC, Intel Xeon).", "a search by a learned potential (OrbMol-v2, with a cheap continuum), with single points and forces by B3LYP-D4 in C-PCM water in PySCF, 4 runs (19 to 28 atoms): 164 to 1,526 s each on 8 vCPUs (AMD EPYC, Intel Xeon).", "relaxation of the likeliest forms by B3LYP-D4 in C-PCM water, in PySCF, 2 runs (3 to 12 atoms): 17 to 76 s each on 4 vCPUs (AMD EPYC).", "vibrations by B3LYP-D4 in C-PCM water, in PySCF, 2 runs (3 to 12 atoms): 5 to 132 s each on 4 vCPUs (AMD EPYC).", "def2-TZVPD single points in PySCF, in four functionals in SMD water, and in ωB97M-V also in C-PCM and a vacuum, 22 runs (3 to 28 atoms): 11 to 1,945 s each on 4 vCPUs (AMD EPYC, Intel Xeon).", "vibrations by B3LYP-D4 in C-PCM water, in PySCF, 6 runs (19 to 28 atoms): 277 to 1,101 s each on 16 vCPUs (AMD EPYC, Intel Xeon).", "a search of outer waters by a learned potential (OrbMol-v2, with a cheap continuum), 8 runs (48 to 61 atoms): 456 to 1,279 s each on 32 vCPUs (AMD EPYC, Intel Xeon).", "relaxation with outer waters by B3LYP-D4 in C-PCM water, in PySCF, 8 runs (48 to 61 atoms): 734 to 2,237 s each on 16 vCPUs (AMD EPYC, Intel Xeon).", "vibrations with outer waters by B3LYP-D4 in C-PCM water, in PySCF, 12 runs (48 to 61 atoms): 1,394 to 3,571 s each on 32 vCPUs (AMD EPYC, Intel Xeon).", "def2-TZVPD single points in PySCF, in three functionals in SMD water, 6 runs (48 to 55 atoms): 549 to 1,646 s each on 16 vCPUs (AMD EPYC).", "a search by a learned potential (OrbMol-v2, with a cheap continuum and a closed-shell stand-in for the centre), with single points and forces by B3LYP-D4 in C-PCM water in PySCF (28 atoms): 889 s on 8 vCPUs (AMD EPYC).", "relaxation of the likeliest forms by B3LYP-D4 in C-PCM water, in PySCF (28 atoms): 1,739 s on 16 vCPUs (Intel Xeon).", "def2-TZVPD single points in PySCF, in three functionals in SMD water, 2 runs (61 atoms): 900 to 1,281 s each on 32 vCPUs (AMD EPYC)."]}